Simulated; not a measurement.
{"formula": "Sr2SnSbAs", "space_group": "P2_1/m", "property": "phonon spectrum", "method": {"name": "harmonic phonons by finite displacements in r²SCAN+rVV10", "program": "The DFT code for the forces and phonopy 4.13 for the interpolation, with our own scripts for the force constants and sums", "known_error": "In our tests of r²SCAN on insulators without moments, the highest optical frequency at Γ, without any longitudinal shift, was typically 1.3% from the measured one (91 crystals) and the entropy at 298 K 1.2% (62), with nine in ten within about 6 and 4%, but one soft polar mode was 30% too low."}, "notes": ["The force constants are from frozen waves at 8 distinct wavevectors, on a superlattice that is at least 8 Å across.", "The LO–TO splitting is from Born charges and ε∞ found by perturbation theory with r²SCAN.", "The optical frequencies at Γ are without the shift of the longitudinal modes.", "On a superlattice under 10 Å across the displacements may be off by 5% or more, since it has few of the long waves on which they rest.", "The sums over the modes are given whether or not the crystal survives to each temperature, and leave out anharmonicity and thermal expansion.", "An instability between the calculated wavevectors could be missed, as could a weak one to a uniform strain.", "The Debye temperature is that of a Debye spectrum with the same mean frequency, and can lie far from the usual one, which rests on the sound waves.", "The dispersion's lines are in the reciprocal axes of the conventional cell, and run from Γ up to the wave that doubles the primitive cell. A point with * is interpolated, which is least sure for the lowest branches, and can make a real mode imaginary. At ζ = 0 the longitudinal modes have their shift for that direction. On a superlattice under 10 Å across, a low mode with * can be off by half or more, as one was in our test of HfVGe.", "Wavevectors q are in the reciprocal axes of the conventional cell.", "The values leave out spin–orbit coupling.", "The remaining notes are on the crystal's structure and ground state.", "Without spin–orbit coupling, a narrow gap in r²SCAN+rVV10 of a compound of Sb, Te, Hg or Tl can be too wide as well as too narrow."], "structure": {"cell": {"a": 7.05, "b": 4.49, "c": 11.239, "beta": 107.03}, "sites": [["Sr", "2e", 0.1617, 0.25, 0.379], ["Sr", "2e", 0.7778, 0.25, 0.019], ["Sn", "2e", 0.3398, 0.25, 0.7783], ["Sb", "2e", 0.6613, 0.25, 0.3838], ["As", "2e", 0.9781, 0.25, 0.8165]], "relaxed_in": "r²SCAN+rVV10", "starting_structure": "a calculated one from the Alexandria database"}, "values": {"has_imaginary_modes": false, "highest_frequency_cm-1": 207, "optical_frequencies_at_gamma_cm-1": [44, 51, 52, 55, 59, 71, 77, 86, 88, 94, 98, 102, 105, 105, 113, 135, 140, 153, 156, 157, 160, 163, 163, 176, 177, 186, 196], "highest_longitudinal_frequency_at_gamma_cm-1": 207, "frequencies_at_zone_boundary_cm-1": {"q = (0, 0, 1/2)": [21, 24, 32, 42, 49, 52, 54, 56, 74, 75, 76, 87, 96, 99, 100, 105, 110, 112, 131, 149, 154, 156, 157, 159, 163, 169, 179, 184, 194, 196], "q = (1/2, 0, 0)": [22, 27, 37, 49, 57, 59, 65, 72, 73, 73, 75, 89, 93, 95, 100, 104, 105, 120, 135, 144, 154, 154, 158, 159, 162, 168, 168, 173, 199, 204], "q = (1/2, 0, 1/2)": [30, 34, 40, 44, 48, 55, 57, 72, 74, 78, 79, 84, 94, 100, 101, 104, 110, 121, 131, 140, 153, 155, 157, 159, 166, 169, 170, 173, 198, 203], "q = (0, 1/2, 0)": [42, 42, 44, 44, 58, 58, 72, 72, 92, 92, 95, 95, 100, 100, 104, 104, 116, 116, 128, 128, 154, 154, 157, 157, 166, 166, 168, 168, 186, 186], "q = (0, 1/2, 1/2)": [43, 43, 54, 54, 58, 58, 65, 65, 86, 86, 96, 96, 100, 100, 103, 103, 119, 119, 131, 131, 152, 152, 156, 156, 165, 165, 171, 171, 186, 186], "q = (1/2, 1/2, 1/2)": [44, 44, 64, 64, 70, 70, 71, 71, 82, 82, 88, 88, 95, 95, 103, 103, 121, 121, 131, 131, 151, 151, 158, 158, 166, 166, 168, 168, 190, 190], "q = (1/2, 1/2, 0)": [48, 48, 57, 57, 69, 69, 72, 72, 81, 81, 92, 92, 95, 95, 104, 104, 120, 120, 130, 130, 155, 155, 156, 156, 163, 163, 170, 170, 190, 190]}, "dispersion_cm-1": {"(ζ, 0, 0)": {"ζ = 0": [0, 0, 0, 44, 51, 52, 55, 59, 71, 77, 86, 90, 94, 101, 102, 105, 105, 117, 139, 141, 153, 156, 157, 160, 163, 163, 176, 177, 196, 201], "ζ = 1/4*": [15, 18, 34, 47, 50, 57, 58, 59, 72, 77, 83, 92, 95, 98, 100, 103, 105, 120, 136, 142, 153, 155, 158, 159, 162, 165, 173, 175, 197, 203], "ζ = 1/2": [22, 27, 37, 49, 57, 59, 65, 72, 73, 73, 75, 89, 93, 95, 100, 104, 105, 120, 135, 144, 154, 154, 158, 159, 162, 168, 168, 173, 199, 204]}, "(0, ζ, 0)": {"ζ = 0": [0, 0, 0, 44, 51, 52, 55, 59, 75, 77, 86, 88, 94, 98, 102, 105, 105, 113, 135, 141, 153, 156, 160, 163, 163, 176, 177, 178, 186, 196], "ζ = 1/4*": [28, 40, 42, 50, 51, 54, 61, 65, 81, 83, 88, 95, 96, 96, 104, 109, 114, 116, 130, 136, 155, 155, 156, 160, 164, 165, 171, 178, 185, 191], "ζ = 1/2": [42, 42, 44, 44, 58, 58, 72, 72, 92, 92, 95, 95, 100, 100, 104, 104, 116, 116, 128, 128, 154, 154, 157, 157, 166, 166, 168, 168, 186, 186]}, "(0, 0, ζ)": {"ζ = 0": [0, 0, 0, 44, 51, 53, 55, 59, 71, 77, 86, 92, 94, 99, 102, 105, 105, 114, 136, 141, 153, 156, 157, 160, 163, 174, 176, 182, 196, 196], "ζ = 1/4*": [13, 15, 26, 39, 47, 52, 57, 61, 74, 76, 77, 91, 96, 97, 103, 105, 107, 113, 133, 145, 154, 156, 157, 159, 163, 171, 178, 182, 195, 196], "ζ = 1/2": [21, 24, 32, 42, 49, 52, 54, 56, 74, 75, 76, 87, 96, 99, 100, 105, 110, 112, 131, 149, 154, 156, 157, 159, 163, 169, 179, 184, 194, 196]}}, "density_of_states": {"bin_width_cm-1": 20, "percent_of_modes": [1, 4, 14, 12, 15, 14, 7, 13, 14, 6, 0]}, "mean_frequency_cm-1": 111, "mean_frequency_by_element_cm-1": {"Sr": 105, "Sn": 109, "Sb": 96, "As": 140}, "debye_temperature_of_the_mean_frequency_K": 213, "widest_gap_cm-1": 0, "zero_point_energy_meV_per_atom": 20.7, "vibrational_free_energy_meV_per_atom": {"50 K": 19, "100 K": 12, "200 K": -16, "298 K": -56, "600 K": -223, "1000 K": -504}, "vibrational_entropy_J_per_K_mol_atoms": {"50 K": 7.7, "100 K": 19.0, "200 K": 34.2, "298 K": 43.7, "600 K": 60.9, "1000 K": 73.6}, "isochoric_heat_capacity_J_per_K_mol_atoms": {"50 K": 12.2, "100 K": 19.9, "200 K": 23.5, "298 K": 24.3, "600 K": 24.8, "1000 K": 24.9}, "isochoric_specific_heat_at_298_K_J_per_g_K": 0.247, "mean_on_site_force_constant_N_per_m": {"Sr": 64, "Sn": 103, "Sb": 81, "As": 99}, "rms_displacement_along_one_axis_at_298_K_Å": {"Sr": 0.124, "Sn": 0.123, "Sb": 0.126, "As": 0.12}, "rms_displacement_along_one_axis_at_0_K_Å": {"Sr": 0.047, "Sn": 0.043, "Sb": 0.044, "As": 0.046}, "rms_displacement_by_axis_at_298_K_Å": {"Sr": {"a": 0.127, "b": 0.12, "c": 0.128}, "Sn": {"a": 0.131, "b": 0.123, "c": 0.119}, "Sb": {"a": 0.131, "b": 0.115, "c": 0.127}, "As": {"a": 0.128, "b": 0.114, "c": 0.115}}}, "ground_state": {"method": "r²SCAN+rVV10", "program": "dft", "energy_above_hull_meV_per_atom": 70, "magnetic_order": "none"}, "notes_on_the_results": {"notes": ["The zone's boundary is listed only where a wave doubles the cell. The softest mode there has 32% of its kinetic energy on Sr, 30% on Sn, 19% on Sb and 18% on As, and moves the atoms mostly along a.", "The spectrum has no gap wider than 6 cm⁻¹."]}, "run_times": {"this_property": ["r²SCAN+rVV10 single point, 83 runs: from 7 s (10 atoms, 144 k-points) to 1.9 min (20 atoms, 72 k-points) on 16 vCPUs, summing to 64 min.", "r²SCAN DFPT permittivity and Born charges with their ground state (10 atoms, 72 k-points, 360-point k-mesh for the density and further k-points of its own for the field's response): 3.2 min on 16 vCPUs (Intel Xeon).", "phonopy, phonon spectrum and thermal properties from given force constants (10 atoms): 3 s on 4 vCPUs (AMD EPYC).", "phonopy, phonon density of states from given force constants (10 atoms): 2 s on 4 vCPUs (AMD EPYC).", "phonopy, phonon dispersion from given force constants (10 atoms): 2 s on 4 vCPUs (AMD EPYC).", "Together these used 18 vCPU-hours."]}}